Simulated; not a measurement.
{"formula": "Rb5InPb8", "space_group": "R-3m", "property": "Seebeck coefficient against doping and temperature", "of": {"carriers": "holes"}, "method": {"name": "Boltzmann equation at a constant relaxation time, on HSE06's bands with spin–orbit coupling, as our own script fitted them to its levels and r²SCAN's", "program": "The DFT code and BoltzTraP2 26.3.1", "known_error": "In our tests on 16 doped crystals with gaps under 1 eV in r²SCAN, it missed 66 measured coefficients by 20 μV/K in the median, and nine in ten by under 70. Our checks add no k-points between the lines that a note describes, so a value can occasionally be off by several times what they show, above all where many bands cross near an edge, as in a supercell."}, "notes": ["The undoped values hang on the gap, and the coefficient above all on the assumption that electrons and holes have the same relaxation time. At 300 K they hold only for a perfect crystal, since a real one's defects can outnumber so few carriers.", "Each mass is that of one parabolic band with as many holes and the same conductivity or Seebeck coefficient. Those are of the holes alone, and count the undoped crystal's own among them.", "While one sign of carrier conducts, the coefficient depends on how the relaxation time changes with energy, and not on its length. The second set of values has scattering in proportion to the density of states, which in doped crystals missed measurements by more, nearly always falling short, and sometimes had the wrong sign.", "The highest power factor is sought among the dopings of 10¹⁷ to 10²¹ per cm³ that give the coefficient the carriers' own sign, and leave the Fermi level within 0.5 eV of the gap.", "Doping only moves the Fermi level in the static crystal's bands, which is crude at 10²¹ per cm³. Phonon drag and polarons are left out, and whether the crystal can be so doped or so heated isn't calculated.", "The remaining notes are on the crystal's structure and ground state.", "Without spin–orbit coupling, the gap in r²SCAN of a compound of Pb, Bi or Po can be far wider than the real one, as it is in PbTe and Bi₂Te₃."], "caution": "Some of these results are doubtful; see the notes after them.", "values": {"net_doping_per_cm3": [1e+18, 1e+19, 1e+20, 1e+21], "seebeck_coefficient_microvolt_per_K": {"300 K": [582, 385, 198, 34], "600 K": [140, 435, 261, 58], "900 K": [-14, 119, 272, 82]}, "seebeck_coefficient_with_scattering_by_density_of_states_microvolt_per_K": {"300 K": [534, 338, 159, 49], "600 K": [18, 398, 239, 57], "900 K": [-45, 77, 254, 70]}, "seebeck_coefficient_by_axis_microvolt_per_K": {"a": {"300 K": [583, 385, 198, 34], "600 K": [142, 435, 261, 57], "900 K": [-12, 120, 271, 80]}, "c": {"300 K": [529, 335, null, 35], "600 K": [24, 444, 290, 120], "900 K": [-85, 67, 318, 152]}}, "conductivity_over_relaxation_time_1e18_per_ohm_m_s": {"300 K": [0.051, 0.51, 4.9, 46], "600 K": [0.13, 0.49, 4.7, 39], "900 K": [1.1, 1.1, 4.3, 34]}, "conductivity_over_relaxation_time_by_axis_1e18_per_ohm_m_s": {"a": {"300 K": [0.075, 0.75, 7.3, 68], "600 K": [0.2, 0.72, 6.9, 58], "900 K": [1.6, 1.7, 6.3, 49]}, "c": {"300 K": [0.002, 0.019, null, 1.7], "600 K": [0.0055, 0.017, 0.16, 1.8], "900 K": [0.053, 0.053, 0.18, 1.9]}}, "undoped_seebeck_coefficient_microvolt_per_K": {"300 K": -230, "600 K": -79, "900 K": -29}, "undoped_seebeck_coefficient_with_scattering_by_density_of_states_microvolt_per_K": {"300 K": -538, "600 K": -174, "900 K": -58}, "undoped_seebeck_coefficient_by_axis_microvolt_per_K": {"a": {"300 K": -227, "600 K": -77, "900 K": -28}, "c": {"300 K": -428, "600 K": -195, "900 K": -102}}, "undoped_conductivity_over_relaxation_time_1e18_per_ohm_m_s": {"300 K": 0.00035, "600 K": 0.13, "900 K": 1.1}, "undoped_conductivity_over_relaxation_time_by_axis_1e18_per_ohm_m_s": {"a": {"300 K": 0.00052, "600 K": 0.19, "900 K": 1.6}, "c": {"300 K": 1.9e-05, "600 K": 0.0058, "900 K": 0.053}}, "undoped_carriers_of_each_sign_per_cm3": {"300 K": 2600000000000000.0, "600 K": 1.2e+18, "900 K": 1.2e+19}, "fermi_level_below_the_valence_band_top_eV": {"300 K": [-0.11, -0.05, 0.02, 0.17], "600 K": [-0.25, -0.15, -0.03, 0.17], "900 K": [-0.26, -0.23, -0.09, 0.16]}, "conductivity_mass_in_electron_masses": {"300 K": [0.55, 0.55, 0.57, 0.62], "600 K": [0.6, 0.6, 0.6, 0.72], "900 K": [0.67, 0.67, 0.68, 0.84]}, "seebeck_mass_in_electron_masses": {"300 K": [2.0, 2.0, 2.0, 1.1], "600 K": [1.8, 1.8, 1.7, 0.99], "900 K": [1.5, 1.5, 1.4, 0.95]}, "highest_power_factor_over_relaxation_time_1e10_W_per_m_K2_s": {"300 K": 22, "600 K": 39, "900 K": 43}, "doping_at_that_power_factor_per_cm3": {"300 K": 3e+20, "600 K": 3e+20, "900 K": 3e+20}, "seebeck_coefficient_at_that_power_factor_microvolt_per_K": {"300 K": 126, "600 K": 176, "900 K": 185}, "gap_of_these_bands_eV": 0.5}, "structure": {"cell": {"a": 7.095, "c": 38.79}, "sites": [["Rb", "3a", 0, 0, 0], ["Rb", "6c", 0, 0, 0.181], ["Rb", "6c", 0, 0, 0.2798], ["In", "3b", 0, 0, 0.5], ["Pb", "6c", 0, 0, 0.3747], ["Pb", "18h", 0.157, 0.843, 0.5645]], "relaxed_in": "r²SCAN", "starting_structure": "a calculated one from the Materials Cloud three-dimensional crystals database, as copied in the data set Massive Atomic Diversity"}, "ground_state": {"method": "r²SCAN", "program": "dft", "energy_above_hull_meV_per_atom": 0, "magnetic_order": "none"}, "notes_on_the_results": {"notes": ["The bands are r²SCAN's, corrected by a fit to HSE06's own levels at 34 k-points. Near the edges the fit misses a point that is left out of it by about 5 meV, on average.", "The bands have a gap of 0.50 eV, against a gap of 0.39 eV in r²SCAN with spin–orbit coupling.", "The sums count the calculated bands' states within 1.2 eV of the band edges, with BoltzTraP2's limit on the Fermi function's argument (fd._FD_XMAX) set to 60. For the second set, our script finds the mean squared velocity at each energy in bins of 0.005 meV, on up to eight randomly shifted k-meshes.", "BoltzTraP2 interpolated the bands from 310 k-points that symmetry leaves distinct, and misses further points near the edges by about 2 meV. The crystal's lattice planes lie up to 12.9 Å apart, so each k-point near a band edge was put on a line of 12 across the zone, at right angles to those planes. As a check, the sums were repeated with lines of half as many, and with a Fourier series that is smoother from one line to the next, each time with other random shifts. That changes the given tables of Seebeck coefficients and conductivities by 3% or less, with a coefficient's size taken as at least 86 μV/K and at most 500. The values along an axis are null wherever it conducts under 2% as well as the best, since the fit's errors of a few meV can exceed the bands' own dispersion along it.", "The undoped crystal's own electrons and holes change the coefficient by 10 μV/K or more up to 10¹⁹ per cm³ at 600 K and up to 10²⁰ at 900 K, and the second set's often at heavier doping and lower temperature too. Those values, of which some even have their sign reversed, hang on the gap, and on giving electrons and holes the same relaxation time.", "The values without an axis are for grains of all orientations side by side. It can conduct under 5% as well along c as it does at best, so the coefficient there is of little use, and a few carriers of the other sign can set it."]}, "run_times": {"this_property": ["r²SCAN+SOC single point with band energies, 7 runs (14 atoms, 32 k-points): from 21 s (bands at 4 k-points) to 2.3 min (bands at 67 k-points) on 16 vCPUs, summing to 5.8 min.", "Gaussian-process model of a hybrid's correction to the bands, 3 runs: 1 to 2 s each on 4 vCPUs (AMD EPYC), summing to 5 s.", "HSE06+SOC single point with band energies, 5 runs (14 atoms, 16 k-points, bands at 6 k-points, light settings): 3.2 to 5.6 min each on 32 vCPUs (Intel Xeon), summing to 21 min.", "r²SCAN+SOC single point with band energies, 2 runs (14 atoms, 32 k-points): 58 s (bands at 58 k-points) and 95 s (bands at 57 k-points) on 16 vCPUs (Intel Xeon).", "BoltzTraP2, band interpolation and Boltzmann transport, 3 runs (14 atoms, 11 bands): from 6 s (310 irreducible k-points) to 7 s (267 irreducible k-points) on 4 vCPUs (AMD EPYC), summing to 19 s.", "Together these used 13 vCPU-hours."]}}